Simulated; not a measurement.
{"formula": "Sr2AgZn7", "space_group": "P-4m2", "property": "surface energy and work function", "of": {"face": "(1 1 2)", "termination": "2 Zn, with Sr2AgZn3 at 0.64 Å beneath it as cut"}, "method": {"name": "r²SCAN on a slab", "program": "dft", "known_error": "In our r²SCAN tests, work functions were 0.2 eV too low on average and up to 0.7 (37 faces of 16 crystals), and five elements' mean surface energies within 21% of measurement; compounds' are untested."}, "notes": ["The surface stress is rough: in our test on one face of a metal, it went from 0.8 to 1.9 N/m with the mesh and the thickness.", "The cut breaks 18.3 Sr–Zn (3.35 to 3.48 Å), 10.5 Zn–Zn (2.56 to 3.10 Å), 5.2 Ag–Zn (2.62 to 3.10 Å) and 2.6 Sr–Ag (3.48 Å) bonds per nm², for the two new faces together.", "The slab is bare and stoichiometric. A learned potential (PET-OMat) chose its cut and starting positions, from which r²SCAN relaxed it, with its middle held. A reconstruction may have been missed, and no other thickness was tried."], "values": {"surface_energy_J_per_m2": 0.81, "work_function_eV": 3.4, "tensile_surface_stress_averaged_over_directions_N_per_m": 0.4, "outer_atoms_move_out_from_slab_middle_A": {"Zn": -0.21}}, "structure": {"cell": {"a": 4.382, "c": 10.637}, "sites": [["Sr", "2g", 0, 0.5, 0.2541], ["Ag", "1a", 0, 0, 0], ["Zn", "1b", 0.5, 0.5, 0], ["Zn", "1c", 0.5, 0.5, 0.5], ["Zn", "1d", 0, 0, 0.5], ["Zn", "2g", 0, 0.5, 0.6253], ["Zn", "2g", 0, 0.5, 0.8655]], "relaxed_in": "r²SCAN", "starting_structure": "a calculated one from the Alexandria database", "slab": {"atoms": 40, "thickness_A": 10.7, "surface_cell": {"a": 6.2, "b": 12.31, "gamma": 90.0}}}, "ground_state": {"method": "r²SCAN", "program": "dft", "energy_above_hull_meV_per_atom": 38, "magnetic_order": "none"}, "run_times": {"this_property": ["The learned potential PET-OMat, first guess at the structure, which DFT may not use (10 atoms): 10 s on 4 vCPUs (AMD EPYC).", "The learned potential PET-OMat, screening and relaxations of candidate slabs, 3 runs (at most 112 atoms): from 31 s (1 face) to 5.1 min (13 faces) on 16 vCPUs (AMD EPYC), summing to 6.3 min.", "r²SCAN relaxation in a fixed cell, 4 runs (cell with vacuum): from 16 s (10 atoms, 81 k-points, 4 steps) to 58 s (40 atoms, 18 k-points, 5 steps) on 16 vCPUs, summing to 2.4 min.", "r²SCAN single point, 5 runs: from 13 s (10 atoms, 1,183 k-points) to 72 s (30 atoms, 78 k-points, cell with vacuum) on 16 vCPUs, summing to 4.2 min.", "r²SCAN single point, 2 runs (10 atoms, 169 k-points, cell with vacuum): 40 to 44 s each on 4 vCPUs (AMD EPYC).", "Together these used 3.5 vCPU-hours.", "These runs were for 4 cuts of its faces together."]}}